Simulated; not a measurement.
{"series": "Exchange of hydroxide, oxide or water for H₃PO₄, to give Mo(VI) with 1 × phosphate, at a net charge of q", "what_changes": "the net charge q, by protons", "about": "These values are gathered from the members' own records, and the series may have further members that aren't given here. A pair of members is compared in the methods that have both. The methods disagree on it if two put it in opposite orders, each by more than any stated margin, and it's otherwise too close to tell if one is within that margin. Signs are counted likewise. A percentage is null where the mean size is within the margin. Agreement between methods doesn't show that they're right.", "quantities": [{"quantity": "log₁₀ K of exchange, with 12 outer waters", "methods_and_checks": ["Single points in def2-TZVPD and SMD water, with any CCSD(T) in a local approximation (DLPNO) and near its basis limit, on B3LYP-D4's structures and vibrations of the lowest forms that a learned potential proposed, at 25 °C. Any CCSD(T) has ωB97M-V's outer waters. All methods share their arrangements, which scatter by about 6 kJ/mol a solute, so small differences between members may be chance. We found too few measured constants of this sort to check it. As a rough guide, this is the check of our binding constants. Against 553 binding constants that were measured, or follow from measured constants, ωB97M-V's values with 12 outer waters were 2.5 powers of ten off on average (50% of their mean size), with a mean error of +1.8.", "The local approximation can err more for a metal's oxo ions than for other species. On seven such reactions it was within 0.04 eV of canonical CCSD(T) for four, and off by 1.0, 2.2 and 2.3 powers of ten for the rest, the last being for HMnO₄'s pKa with no outer waters, which it puts at −2.0 against the canonical −4.3 (about 50% off)."], "members": [{"member": "q = 0", "note": "[MoO₂(OH)₂(H₂O)] + H₃PO₄ ⇌ [MoO₂(H₂PO₄)(OH)(H₂O)₂].", "ωB97M-V": 2.9, "PBE0-D3(BJ)": 0.1, "r²SCAN-D4": 0.9}, {"member": "q = −1", "note": "[MoO₃(OH)]⁻ + H₃PO₄ + H₂O ⇌ [MoO₂(HPO₄)(OH)(H₂O)₂]⁻.", "ωB97M-V": 1.5, "PBE0-D3(BJ)": -2.9, "r²SCAN-D4": -1.0, "CCSD(T)": 1.4}, {"member": "q = −2", "note": "[MoO₄]²⁻ + H₃PO₄ ⇌ [MoO₃(HPO₄)]²⁻ + H₂O.", "ωB97M-V": 3.4, "PBE0-D3(BJ)": 2.0, "r²SCAN-D4": 0.8}]}, {"quantity": "log₁₀ K of exchange, with no outer waters", "methods_and_checks": ["Single points in def2-TZVPD and SMD water, with any CCSD(T) in a local approximation (DLPNO) and near its basis limit, on B3LYP-D4's structures and vibrations of the lowest forms that a learned potential proposed, at 25 °C. Each species' form was chosen by ωB97M-V, allowing for outer waters, and so needn't be its lowest without them, or in another method. We found too few measured constants of this sort to check it. As a rough guide, this is the check of our binding constants. Against 553 binding constants that were measured, or follow from measured constants, ωB97M-V's values with no outer waters were 9.3 powers of ten off on average (185% of their mean size), with a mean error of +9.3.", "The local approximation can err more for a metal's oxo ions than for other species. On seven such reactions it was within 0.04 eV of canonical CCSD(T) for four, and off by 1.0, 2.2 and 2.3 powers of ten for the rest, the last being for HMnO₄'s pKa with no outer waters, which it puts at −2.0 against the canonical −4.3 (about 50% off)."], "members": [{"member": "q = 0", "note": "[MoO₂(OH)₂(H₂O)] + H₃PO₄ ⇌ [MoO₂(H₂PO₄)(OH)(H₂O)₂].", "ωB97M-V": 1.3, "PBE0-D3(BJ)": 0.7, "r²SCAN-D4": 1.3, "LC-ωPBE-D3(BJ)": 1.6}, {"member": "q = −1", "note": "[MoO₃(OH)]⁻ + H₃PO₄ + H₂O ⇌ [MoO₂(HPO₄)(OH)(H₂O)₂]⁻.", "ωB97M-V": 0.7, "PBE0-D3(BJ)": -0.1, "r²SCAN-D4": 2.0, "LC-ωPBE-D3(BJ)": 0.8, "CCSD(T)": 0.6}, {"member": "q = −2", "note": "[MoO₄]²⁻ + H₃PO₄ ⇌ [MoO₃(HPO₄)]²⁻ + H₂O.", "ωB97M-V": 9.4, "PBE0-D3(BJ)": 9.2, "r²SCAN-D4": 8.6, "LC-ωPBE-D3(BJ)": 10.1, "CCSD(T)": 10.5}]}, {"quantity": "the product's shortest bond from the centre to that ligand, in Å", "methods_and_checks": ["B3LYP-D4 in C-PCM water, with no outer waters. Each species' form was chosen by ωB97M-V, allowing for outer waters, and so needn't be its lowest without them, or in another method."], "members": [{"member": "q = 0", "note": "In [MoO₂(H₂PO₄)(OH)(H₂O)₂].", "B3LYP-D4": 2.023}, {"member": "q = −1", "note": "In [MoO₂(HPO₄)(OH)(H₂O)₂]⁻.", "B3LYP-D4": 1.965}, {"member": "q = −2", "note": "In [MoO₃(HPO₄)]²⁻.", "B3LYP-D4": 1.921}]}]}